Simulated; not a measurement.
{"series": "Capture at the (+1/0) level of v_N in β-Si₃N₄, alone and with a neighbouring defect", "what_changes": "the neighbour", "about": "These values are gathered from the members' own records, and the series may have further members that aren't given here. A pair of members is compared in the methods that have both. The methods disagree on it if two put it in opposite orders, each by more than any stated margin, and it's otherwise too close to tell if one is within that margin. Signs are counted likewise. A percentage is null where the mean size is within the margin. Agreement between methods doesn't show that they're right.", "quantities": [{"quantity": "the level above the valence band, in eV", "methods_and_checks": ["DFT, in supercells of 120 to 224 sites, with the screened hybrid HSE06, r²SCAN with 1/ε∞ of exact exchange (DD-r²SCAN), the middle-range hybrid HISS and plain r²SCAN. Each has its own band edges and its own curves, along the line between the two charges' minima. A small v is a vacancy. HSE06's levels passed their lab check, missing 55 measured ones, mostly in Si, Ge and GaN, by 0.13 eV on average (10% of the gap), while HISS's and r²SCAN's failed it. HSE06's differences within a host missed by 0.14 eV, nearly their own mean size, its only three in oxides were about 0.4 eV too shallow, and no gate oxide or silicon nitride was checked."], "members": [{"member": "v_N", "note": "It lies on site 1 of N's 2 kinds (3 Si at a mean 1.73 Å in the crystal). Its own record has further notes.", "HSE06": 2.85, "DD-r²SCAN": 3.37, "HISS": 3.37, "r²SCAN": 2.22}, {"member": "v_N–v_Si", "note": "It lies on site 1 of N's 2 kinds (3 Si at a mean 1.73 Å in the crystal).", "HSE06": 0.98, "DD-r²SCAN": 1.61, "HISS": 1.52, "r²SCAN": 0.42}, {"member": "B_Si–v_N", "note": "It lies on site 1 of N's 2 kinds (3 Si at a mean 1.73 Å in the crystal). +1 is never the stable charge.", "HSE06": 0.74, "DD-r²SCAN": 1.42, "HISS": 1.32, "r²SCAN": 0.21}, {"member": "C_N–v_N", "note": "It lies on site 1 of N's 2 kinds (3 Si at a mean 1.73 Å in the crystal) and site 2 of N's 2 kinds (3 Si at a mean 1.74 Å in the crystal). +1 is never the stable charge. Its own record has further notes.", "HSE06": 0.99, "DD-r²SCAN": 1.6, "r²SCAN": 0.5}, {"member": "C_Si–v_N", "note": "It lies on site 1 of N's 2 kinds (3 Si at a mean 1.73 Å in the crystal). Its own record has further notes.", "HSE06": 3.11, "DD-r²SCAN": 3.55, "HISS": 3.53, "r²SCAN": 2.45}, {"member": "O_N–v_N", "note": "It lies on site 1 of N's 2 kinds (3 Si at a mean 1.73 Å in the crystal) and site 2 of N's 2 kinds (3 Si at a mean 1.74 Å in the crystal). +1 is never the stable charge.", "HSE06": 1.7, "HISS": 2.18, "r²SCAN": 1.18}, {"member": "Mg_Si–v_N", "note": "It lies on site 1 of N's 2 kinds (3 Si at a mean 1.73 Å in the crystal). 0 is never the stable charge. Its own record has further notes.", "HSE06": 1.66, "r²SCAN": 0.9}, {"member": "Al_Si–v_N", "note": "It lies on site 1 of N's 2 kinds (3 Si at a mean 1.73 Å in the crystal). +1 is never the stable charge. It's outside the gap in r²SCAN.", "HSE06": 0.49, "DD-r²SCAN": 1.18, "HISS": 1.12, "r²SCAN": -0.06}, {"member": "P_Si–v_N", "note": "It lies on site 2 of N's 2 kinds (3 Si at a mean 1.74 Å in the crystal). +1 is never the stable charge.", "HSE06": 1.48, "DD-r²SCAN": 2.14, "HISS": 1.99, "r²SCAN": 1.01}, {"member": "Ti_Si–v_N", "note": "It lies on site 1 of N's 2 kinds (3 Si at a mean 1.73 Å in the crystal).", "HSE06": 1.87, "r²SCAN": 1.32}, {"member": "Hf_Si–v_N", "note": "It lies on site 1 of N's 2 kinds (3 Si at a mean 1.73 Å in the crystal).", "HSE06": 2.15, "DD-r²SCAN": 2.62, "HISS": 2.6, "r²SCAN": 1.53}]}, {"quantity": "the mean of the two charges' relaxation energies, in eV", "methods_and_checks": ["DFT, in supercells of 120 to 224 sites, with the screened hybrid HSE06, r²SCAN with 1/ε∞ of exact exchange (DD-r²SCAN), the middle-range hybrid HISS and plain r²SCAN. Each has its own band edges and its own curves, along the line between the two charges' minima. A small v is a vacancy. These missed their lab check: 20 in HSE06, mostly in GaN, were too large by 0.17 eV on average (53% of their mean), as an offset and not a factor, though changes within a host were good to 28%."], "members": [{"member": "v_N", "note": "It lies on site 1 of N's 2 kinds (3 Si at a mean 1.73 Å in the crystal). Its own record has further notes.", "DD-r²SCAN": 1.12, "r²SCAN": 1.04}, {"member": "v_N–v_Si", "note": "It lies on site 1 of N's 2 kinds (3 Si at a mean 1.73 Å in the crystal).", "HSE06": 0.78, "HISS": 1.01, "r²SCAN": 0.62}, {"member": "B_Si–v_N", "note": "It lies on site 1 of N's 2 kinds (3 Si at a mean 1.73 Å in the crystal). +1 is never the stable charge. HSE06's and r²SCAN's rest on an extended curve.", "HSE06": 1.53, "DD-r²SCAN": 1.63, "HISS": 1.71, "r²SCAN": 1.46}, {"member": "C_N–v_N", "note": "It lies on site 1 of N's 2 kinds (3 Si at a mean 1.73 Å in the crystal) and site 2 of N's 2 kinds (3 Si at a mean 1.74 Å in the crystal). +1 is never the stable charge. Its own record has further notes. r²SCAN's rests on an extended curve.", "HSE06": 0.97, "r²SCAN": 0.84}, {"member": "C_Si–v_N", "note": "It lies on site 1 of N's 2 kinds (3 Si at a mean 1.73 Å in the crystal). Its own record has further notes.", "HSE06": 1.01, "DD-r²SCAN": 1.1, "HISS": 1.11, "r²SCAN": 0.99}, {"member": "O_N–v_N", "note": "It lies on site 1 of N's 2 kinds (3 Si at a mean 1.73 Å in the crystal) and site 2 of N's 2 kinds (3 Si at a mean 1.74 Å in the crystal). +1 is never the stable charge.", "HSE06": 1.05, "DD-r²SCAN": 1.11, "HISS": 1.15, "r²SCAN": 1.0}, {"member": "Mg_Si–v_N", "note": "It lies on site 1 of N's 2 kinds (3 Si at a mean 1.73 Å in the crystal). 0 is never the stable charge. Its own record has further notes.", "HSE06": 1.95, "DD-r²SCAN": 1.98}, {"member": "Al_Si–v_N", "note": "It lies on site 1 of N's 2 kinds (3 Si at a mean 1.73 Å in the crystal). +1 is never the stable charge. HSE06's, DD-r²SCAN's and r²SCAN's rest on an extended curve.", "HSE06": 1.45, "DD-r²SCAN": 1.6, "HISS": 1.7, "r²SCAN": 1.37}, {"member": "P_Si–v_N", "note": "It lies on site 2 of N's 2 kinds (3 Si at a mean 1.74 Å in the crystal). +1 is never the stable charge.", "DD-r²SCAN": 1.0, "HISS": 1.03, "r²SCAN": 0.88}, {"member": "Ti_Si–v_N", "note": "It lies on site 1 of N's 2 kinds (3 Si at a mean 1.73 Å in the crystal).", "HSE06": 0.79, "DD-r²SCAN": 0.82, "r²SCAN": 0.75}, {"member": "Hf_Si–v_N", "note": "It lies on site 1 of N's 2 kinds (3 Si at a mean 1.73 Å in the crystal).", "HSE06": 0.85, "DD-r²SCAN": 0.9, "HISS": 0.94, "r²SCAN": 0.8}]}, {"quantity": "the classical barrier to capturing an electron, in eV, where the level is in the gap and the curves give one under 2.5", "methods_and_checks": ["DFT, in supercells of 120 to 224 sites, with the screened hybrid HSE06, r²SCAN with 1/ε∞ of exact exchange (DD-r²SCAN), the middle-range hybrid HISS and plain r²SCAN. Each has its own band edges and its own curves, along the line between the two charges' minima. A small v is a vacancy. These missed their lab check: half of 16 in HSE06 were 0.12 to 2.3 eV where the measured activation energy is under 0.09, so a high one doesn't show that the real capture is slow."], "members": [{"member": "v_N", "note": "It lies on site 1 of N's 2 kinds (3 Si at a mean 1.73 Å in the crystal). Its own record has further notes. HSE06's, HISS's and r²SCAN's rest on an extended curve."}, {"member": "v_N–v_Si", "note": "It lies on site 1 of N's 2 kinds (3 Si at a mean 1.73 Å in the crystal). HSE06's is over 2.5."}, {"member": "B_Si–v_N", "note": "It lies on site 1 of N's 2 kinds (3 Si at a mean 1.73 Å in the crystal). +1 is never the stable charge. HSE06's and HISS's rest on an extended curve."}, {"member": "C_N–v_N", "note": "It lies on site 1 of N's 2 kinds (3 Si at a mean 1.73 Å in the crystal) and site 2 of N's 2 kinds (3 Si at a mean 1.74 Å in the crystal). +1 is never the stable charge. Its own record has further notes. HSE06's is over 2.5."}, {"member": "C_Si–v_N", "note": "It lies on site 1 of N's 2 kinds (3 Si at a mean 1.73 Å in the crystal). Its own record has further notes. HSE06's is not found, as the level stops moving."}, {"member": "O_N–v_N", "note": "It lies on site 1 of N's 2 kinds (3 Si at a mean 1.73 Å in the crystal) and site 2 of N's 2 kinds (3 Si at a mean 1.74 Å in the crystal). +1 is never the stable charge. HSE06's and HISS's rest on an extended curve."}, {"member": "Mg_Si–v_N", "note": "It lies on site 1 of N's 2 kinds (3 Si at a mean 1.73 Å in the crystal). 0 is never the stable charge. Its own record has further notes. HSE06's, DD-r²SCAN's and r²SCAN's rest on an extended curve."}, {"member": "Al_Si–v_N", "note": "It lies on site 1 of N's 2 kinds (3 Si at a mean 1.73 Å in the crystal). +1 is never the stable charge. HSE06's and HISS's rest on an extended curve."}, {"member": "P_Si–v_N", "note": "It lies on site 2 of N's 2 kinds (3 Si at a mean 1.74 Å in the crystal). +1 is never the stable charge. HSE06's is over 2.5."}, {"member": "Ti_Si–v_N", "note": "It lies on site 1 of N's 2 kinds (3 Si at a mean 1.73 Å in the crystal). HSE06's is over 2.5."}, {"member": "Hf_Si–v_N", "note": "It lies on site 1 of N's 2 kinds (3 Si at a mean 1.73 Å in the crystal). HSE06's is over 2.5. r²SCAN's rests on an extended curve."}]}, {"quantity": "the classical barrier to capturing a hole, in eV, where the level is in the gap and the curves give one under 2.5", "methods_and_checks": ["DFT, in supercells of 120 to 224 sites, with the screened hybrid HSE06, r²SCAN with 1/ε∞ of exact exchange (DD-r²SCAN), the middle-range hybrid HISS and plain r²SCAN. Each has its own band edges and its own curves, along the line between the two charges' minima. A small v is a vacancy. These missed their lab check: half of 16 in HSE06 were 0.12 to 2.3 eV where the measured activation energy is under 0.09, so a high one doesn't show that the real capture is slow."], "members": [{"member": "v_N", "note": "It lies on site 1 of N's 2 kinds (3 Si at a mean 1.73 Å in the crystal). Its own record has further notes."}, {"member": "v_N–v_Si", "note": "It lies on site 1 of N's 2 kinds (3 Si at a mean 1.73 Å in the crystal). HSE06's, DD-r²SCAN's and HISS's rest on an extended curve.", "HSE06": 0.04, "HISS": 0.06, "r²SCAN": 0.01}, {"member": "B_Si–v_N", "note": "It lies on site 1 of N's 2 kinds (3 Si at a mean 1.73 Å in the crystal). +1 is never the stable charge. HSE06's and r²SCAN's rest on an extended curve.", "HSE06": 0.09, "DD-r²SCAN": 0.0, "HISS": 0.02}, {"member": "C_N–v_N", "note": "It lies on site 1 of N's 2 kinds (3 Si at a mean 1.73 Å in the crystal) and site 2 of N's 2 kinds (3 Si at a mean 1.74 Å in the crystal). +1 is never the stable charge. Its own record has further notes. HSE06's and r²SCAN's rest on an extended curve.", "HSE06": 0.0, "r²SCAN": 0.04}, {"member": "C_Si–v_N", "note": "It lies on site 1 of N's 2 kinds (3 Si at a mean 1.73 Å in the crystal). Its own record has further notes."}, {"member": "O_N–v_N", "note": "It lies on site 1 of N's 2 kinds (3 Si at a mean 1.73 Å in the crystal) and site 2 of N's 2 kinds (3 Si at a mean 1.74 Å in the crystal). +1 is never the stable charge. r²SCAN's rests on an extended curve.", "r²SCAN": 0.02}, {"member": "Mg_Si–v_N", "note": "It lies on site 1 of N's 2 kinds (3 Si at a mean 1.73 Å in the crystal). 0 is never the stable charge. Its own record has further notes. DD-r²SCAN's rests on an extended curve.", "HSE06": 0.0, "DD-r²SCAN": 0.03}, {"member": "Al_Si–v_N", "note": "It lies on site 1 of N's 2 kinds (3 Si at a mean 1.73 Å in the crystal). +1 is never the stable charge. DD-r²SCAN's and HISS's rest on an extended curve.", "DD-r²SCAN": 0.02, "HISS": 0.04}, {"member": "P_Si–v_N", "note": "It lies on site 2 of N's 2 kinds (3 Si at a mean 1.74 Å in the crystal). +1 is never the stable charge. r²SCAN's rests on an extended curve.", "r²SCAN": 0.02}, {"member": "Ti_Si–v_N", "note": "It lies on site 1 of N's 2 kinds (3 Si at a mean 1.73 Å in the crystal)."}, {"member": "Hf_Si–v_N", "note": "It lies on site 1 of N's 2 kinds (3 Si at a mean 1.73 Å in the crystal)."}]}]}